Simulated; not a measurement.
{"property": "segregation of a dopant, solute or vacancy to a planar fault", "host": "Ru", "host_structure": "fcc", "fault": "intrinsic stacking fault on (1 1 1)", "guest": "Al on a site of Ru", "series": ["Guests on sites of Ru at the intrinsic stacking fault on (1 1 1) in fcc Ru"], "definition": "A segregation energy is that of the cell with the guest at a site, less that with it at the reference, 12.0 Å from the fault's middle. A negative one means that the fault binds the guest.", "method": "r²SCAN in VASP 6.6.1, with plane waves and PAW, in a fixed periodic cell of 132 sites, in which the faults lie 24 Å apart and the guest 9.3 Å from its images. The learned potential PET-MAD, which knows no charge, relaxed 15 starts, with the guest or its neighbours pushed off each site. r²SCAN relaxed every atom, from each ideal site, with no shake to break a start's symmetry. It took the PAW files Ru and Al, and our own optimiser moved the atoms. Any Bader charges are critic2's, on VASP's grid, and any moments are within the PAW spheres. The plane waves had a cutoff of 350 eV, with Gaussian smearing of 0.2 eV, and energies are taken to zero width. It was relaxed on 4×4×1 k-points, and its energy is on 7×7×2. Each final structure was run with and without spin, on the coarser mesh, and the lower state kept. PBEsol and RPBE repeated the main sites as single points on r²SCAN's structures, at 350 and 350 eV. The structures were scaled by 0.993 for PBEsol and 1.009 for RPBE, which brings the pure host to that functional's own volume. There is no spin–orbit coupling, and no vibration or temperature. Neighbours are listed out to 3.27 Å, or to 1.22 times the nearest one's distance if that is more. The clean fault's and the perfect crystal's values are from smaller cells, with their own meshes and cutoffs.", "known_errors": "No segregation energy has been checked directly. The changes that they imply in an intrinsic fault's energy missed their check against four measured alloys of Cu and Ag, with 5 to 10% of solute: all fell, as measured, but the median error was 75% (8 mJ/m²), and the three of Cu fell too far. Wider or longer cells, or denser k-meshes, moved the energies of ten substitutional solutes in nonmagnetic elemental metals by 0.005 eV (5%) on average, and at most by 0.02. Larger cells weren't tried in compounds. A search with three times the starts and no symmetry changed one of 13 cases drawn at random, none of them an interstitial, by over 0.01 eV. That was Ni in TiN, by 0.06, which can leave its site in several directions. A metal's expansion is an estimate, corrected by the finer mesh's stress and a guessed stiffness, and can differ by 0.05 Å from its relaxed structure's. Any checks and tests that are quoted were made in another program, our DFT code, on like cells. On six nonmagnetic solutes in metals, the two programs' segregation energies differed on average by 0.005 eV (6%) in r²SCAN, and 0.006 (9%) in PBEsol and RPBE.", "doubts": ["Some of these results are doubtful; see the notes after them."], "segregation_energy_on_the_site_nearest_the_fault's_middle_eV": {"r2SCAN": 0.3, "PBEsol": 0.318, "RPBE": 0.294}, "agreement": "The methods agree on the sign. They span 0.024, or 8% of their mean size.", "lowest_site_near_the_fault": {"height_ang": -5.43, "segregation_energy_eV": {"r2SCAN": -0.081, "PBEsol": -0.08, "RPBE": -0.076}}, "sites": [{"height_ang": -1.05, "segregation_energy_eV": {"r2SCAN": 0.3, "PBEsol": 0.318, "RPBE": 0.294}, "r2SCAN": {"without_the_guest": {"stacking": "hexagonal", "neighbours_ang": "3 Ru at 2.614, 3 Ru at 2.658, 6 Ru at 2.677"}, "neighbours_ang": "3 Ru at 2.677, 9 Ru at 2.683", "move_off_the_site_ang": 0.06, "bader_charge_e": 2.0, "segregation_on_the_coarser_mesh_eV": 0.347}}, {"height_ang": -3.22, "segregation_energy_eV": {"r2SCAN": 0.077, "PBEsol": 0.08, "RPBE": 0.075}, "r2SCAN": {"without_the_guest": {"stacking": "cubic", "neighbours_ang": "3 Ru at 2.658, 6 Ru at 2.677, 3 Ru at 2.696"}, "neighbours_ang": "3 Ru at 2.692, 9 Ru at 2.716", "move_off_the_site_ang": 0.05, "bader_charge_e": 2.0, "segregation_on_the_coarser_mesh_eV": 0.144}}, {"height_ang": -5.43, "segregation_energy_eV": {"r2SCAN": -0.081, "PBEsol": -0.08, "RPBE": -0.076}, "r2SCAN": {"without_the_guest": {"stacking": "cubic", "neighbours_ang": "3 Ru at 2.666, 6 Ru at 2.677, 3 Ru at 2.696"}, "neighbours_ang": "9 Ru at 2.716, 3 Ru at 2.730", "move_off_the_site_ang": 0.01, "bader_charge_e": 1.9, "segregation_on_the_coarser_mesh_eV": -0.062}}, {"height_ang": -9.79, "segregation_energy_eV": {"r2SCAN": -0.034}, "r2SCAN": {"without_the_guest": {"stacking": "cubic", "neighbours_ang": "9 Ru at 2.676, 3 Ru at 2.682"}, "neighbours_ang": "6 Ru at 2.716, 6 Ru at 2.722", "move_off_the_site_ang": 0.0, "bader_charge_e": 1.9, "segregation_on_the_coarser_mesh_eV": -0.037}}, {"height_ang": -11.97, "role": "the reference", "stands_at_eV": 0.0, "r2SCAN": {"without_the_guest": {"stacking": "cubic", "neighbours_ang": "12 Ru at 2.676"}, "neighbours_ang": "6 Ru at 2.715, 6 Ru at 2.721", "move_off_the_site_ang": 0.0, "bader_charge_e": 1.9}}], "change_in_the_fault's_energy_for_each_percent_of_those_sites_mJ_per_m2": {"about": "It's an estimate for dilute guests spread at random, with no segregation. One part sums the energies on the 6 atomic planes of Ru nearest the fault, and is uncertain by about 5.3, from the reference alone. The other is from the fault's own stress, as each per cent changes the lattice by +0.027%, taken as alike along all axes.", "r2SCAN": 13.4, "its_parts": {"from_the_sites": 15.3, "from_the_lattice": -1.9}}, "relaxation_volume_at_the_reference_from_the_cell's_pressure_r2SCAN_ang3": 1.1, "clean_fault_r2SCAN": {"energy_mJ_per_m2": -605, "expansion_along_the_normal_ang": -0.1, "volume_for_each_site_ang3": 13.51}, "perfect_crystal_r2SCAN": {"space_group": "Fm-3m (225)", "unstrained_cell_to_which_the_indices_refer": {"a_ang": 3.786, "b_ang": 3.786, "c_ang": 3.786, "alpha": 90.0, "beta": 90.0, "gamma": 90.0}, "bulk_modulus_at_fixed_shape_and_sites_GPa": 333}, "structures_r2SCAN": {"about": "The atoms are those nearest the guest, in Å from it, with z along the fault's normal.", "cell_ang": [[8.031, -4.637, 0.0], [0.0, 9.273, 0.0], [0.0, 0.0, 23.945]], "at_a_height_of_-1.05_ang": ["Al 0.000 0.000 0.000", "Ru 1.375 0.794 -2.156", "Ru 0.000 -1.587 -2.156", "Ru -1.375 0.794 -2.156", "Ru 1.332 2.327 0.060", "Ru 2.681 -0.010 0.060", "Ru -1.349 -2.317 0.060", "Ru 1.349 -2.317 0.060", "Ru -2.681 -0.010 0.060", "Ru -1.332 2.327 0.060", "Ru 1.332 0.769 2.200", "Ru 0.000 -1.538 2.200", "Ru -1.332 0.769 2.200", "Ru -2.673 -1.543 -2.094", "Ru 2.673 -1.543 -2.094", "Ru 0.000 3.086 -2.094", "Ru -2.675 -1.545 2.171", "Ru 2.675 -1.545 2.171", "Ru 0.000 3.089 2.171", "Ru 0.000 0.000 4.304", "Ru -1.331 -0.768 -4.314", "Ru 0.000 1.536 -4.314", "Ru 1.331 -0.768 -4.314", "Ru 2.680 3.077 -2.102", "Ru 4.005 0.783 -2.102", "Ru -1.325 -3.860 -2.102", "Ru 1.325 -3.860 -2.102", "Ru -4.005 0.783 -2.102", "Ru -2.680 3.077 -2.102", "Ru 2.677 3.090 2.170"], "at_the_reference": ["Al 0.000 0.000 0.000", "Ru 1.357 2.351 0.000", "Ru 2.715 0.000 0.000", "Ru -1.357 -2.351 0.000", "Ru 1.357 -2.351 0.000", "Ru -2.715 0.000 0.000", "Ru -1.357 2.351 0.000", "Ru 1.363 0.787 -2.220", "Ru -1.363 -0.787 2.220", "Ru 1.363 -0.787 2.220", "Ru 0.000 -1.574 -2.220", "Ru 0.000 1.574 2.220", "Ru -1.363 0.787 -2.220", "Ru 2.664 1.538 2.173", "Ru -2.664 -1.538 -2.173", "Ru 0.000 -3.076 2.173", "Ru 2.664 -1.538 -2.173", "Ru -2.664 1.538 2.173", "Ru 0.000 3.076 -2.173", "Ru -4.006 -0.777 2.189", "Ru 2.676 3.081 -2.189", "Ru -2.676 -3.081 2.189", "Ru 4.006 0.777 -2.189", "Ru -1.330 -3.858 -2.189", "Ru 2.676 -3.081 2.189", "Ru 1.330 -3.858 -2.189", "Ru 4.006 -0.777 2.189", "Ru -4.006 0.777 -2.189", "Ru -1.330 3.858 2.189", "Ru -2.676 3.081 -2.189"]}, "notes_on_the_results": {"doubts": ["The two farthest sites differ by 0.034 eV, or 11% of the largest energy near the fault, so the reference is that uncertain."]}, "run_times": ["r²SCAN relaxation of the perfect crystal, in VASP (1 atoms): 294 s on 16 vCPUs (AMD EPYC).", "r²SCAN relaxation of a fault, with single points of it and of the perfect crystal, in VASP (11 atoms): 1,839 s on 32 vCPUs (AMD EPYC).", "a search of a guest's sites and forms on the learned potential PET-MAD (132 atoms): 51 s on 16 vCPUs (AMD EPYC).", "r²SCAN runs of the wide cell without a guest, in VASP, 2 runs (132 atoms): 3,208 to 8,462 s each on 32 vCPUs (AMD EPYC).", "r²SCAN relaxation and single point of a guest at one site, in VASP, 5 runs (132 atoms): 4,874 to 9,413 s each on 32 vCPUs (AMD EPYC, Intel Xeon).", "PBEsol search for the perfect crystal's volume, in VASP (1 atoms): 49 s on 16 vCPUs (AMD EPYC).", "PBEsol single points on r²SCAN's structures, in VASP, 4 runs (132 atoms): 2,854 to 3,303 s each on 32 vCPUs (AMD EPYC).", "RPBE search for the perfect crystal's volume, in VASP (1 atoms): 65 s on 16 vCPUs (AMD EPYC).", "RPBE single points on r²SCAN's structures, in VASP, 4 runs (132 atoms): 3,591 to 4,059 s each on 32 vCPUs (AMD EPYC)."]}